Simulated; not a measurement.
{"material": "amorphous Sb₂₇Ge₇Te₆₆", "nominal_atomic_percent": {"Ge": 7.0, "Sb": 27.0, "Te": 66.0}, "how_its_cells_were_made": "A learned potential (a NEP) cooled 6 melts of about 100 atoms (starting temperature 1200 K) at 0.7 to 2.1 K/ps, under 0.3 GPa, and another, PET-MAD, annealed them. VASP, in r²SCAN+rVV10 without spin, then relaxed each glass's atoms and volume at 0 K. The melts were cooled under a load, which was chosen to bring six trial glasses near their measured densities. So fast a quench leaves more disorder than a real glass has, and the composition may really crystallise or unmix.", "cell": "Number 6 of 6. One cell's values scatter about the glass's.", "atoms_in_the_cell": {"Ge": 7, "Sb": 28, "Te": 68}, "structure": {"method": "A learned potential's quench, last relaxed in r²SCAN+rVV10 by our DFT code.", "cubic_cell_side_angstrom": 15.343, "positions_angstrom": {"Ge": [[13.52, 0.89, 1.76], [1.44, 14.28, 0.42], [4.31, 13.56, 9.45], [9.9, 5.59, 2.6], [4.18, 6.25, 4.68], [8.05, 10.62, 14.32], [12.95, 10.07, 5.45]], "Sb": [[1.94, 2.83, 1.67], [14.32, 5.72, 14.33], [8.28, 2.21, 14.68], [11.91, 8.71, 9.04], [2.3, 2.11, 7.92], [7.43, 13.73, 6.08], [11.22, 4.04, 11.18], [4.99, 0.42, 15.05], [9.31, 2.95, 2.75], [5.0, 10.35, 1.7], [9.03, 12.8, 2.4], [1.74, 11.86, 4.1], [11.17, 0.43, 12.17], [12.48, 3.51, 5.73], [4.6, 5.46, 8.67], [0.52, 10.14, 8.45], [13.14, 7.73, 2.07], [3.89, 0.28, 5.66], [0.33, 8.2, 12.0], [10.9, 0.1, 5.07], [9.79, 9.17, 3.97], [8.23, 11.89, 10.26], [9.12, 5.92, 6.93], [13.12, 12.6, 1.84], [3.94, 9.28, 10.7], [7.58, 7.25, 10.66], [9.57, 8.19, 14.76], [2.46, 1.57, 12.02]], "Te": [[7.55, 11.01, 4.03], [11.42, 11.5, 8.26], [7.36, 4.83, 0.11], [14.52, 8.5, 14.95], [11.39, 5.99, 0.41], [4.6, 13.03, 4.69], [6.55, 3.48, 2.51], [7.9, 15.14, 3.49], [3.24, 14.11, 13.65], [13.47, 6.4, 11.59], [9.26, 1.96, 10.49], [3.04, 10.08, 13.26], [0.61, 3.76, 11.64], [6.39, 7.62, 5.35], [8.01, 7.44, 2.52], [14.84, 14.5, 3.22], [6.85, 10.1, 11.99], [0.86, 2.04, 4.29], [2.37, 11.84, 10.41], [3.54, 0.51, 2.15], [13.83, 12.12, 7.03], [15.29, 5.57, 2.12], [6.18, 0.66, 7.22], [0.42, 4.13, 8.43], [7.11, 2.68, 12.12], [4.73, 8.49, 14.86], [3.23, 10.03, 5.67], [13.23, 0.92, 6.55], [12.34, 13.23, 10.99], [9.5, 2.87, 5.56], [12.91, 1.85, 10.36], [0.21, 4.5, 5.53], [10.98, 2.78, 14.08], [14.27, 14.58, 12.59], [12.76, 3.19, 2.78], [7.11, 14.3, 11.23], [5.03, 6.54, 11.62], [6.17, 11.83, 8.3], [1.72, 5.63, 13.51], [2.0, 7.54, 5.43], [9.36, 8.7, 7.6], [5.43, 8.15, 7.93], [4.63, 4.07, 6.0], [14.91, 12.6, 14.43], [11.16, 9.34, 12.74], [13.99, 8.09, 7.16], [8.54, 14.54, 13.59], [2.4, 11.53, 1.36], [10.98, 9.96, 1.47], [14.79, 10.12, 3.47], [0.96, 15.26, 9.17], [11.44, 5.2, 8.4], [8.93, 5.96, 12.82], [1.81, 7.64, 9.6], [1.94, 7.33, 1.12], [10.18, 11.96, 13.43], [14.25, 10.38, 10.73], [3.96, 2.9, 14.07], [9.79, 14.68, 7.52], [11.53, 6.49, 4.45], [4.11, 5.73, 2.11], [7.38, 4.75, 9.0], [6.42, 12.33, 0.25], [11.58, 14.84, 0.74], [15.3, 1.58, 15.23], [2.51, 13.69, 7.36], [4.26, 2.39, 9.94], [11.31, 12.59, 4.25]]}}, "density": {"method": "The volume that VASP's r²SCAN+rVV10 gave after the learned potential's quench.", "known_error": "It was about 4% under the measured density in 32 chalcogenide glasses and films.", "g_per_cm3": 5.79}, "thermal_conductivity": {"method": "Calculated by the harmonic theory of Allen and Feldman, in r²SCAN+rVV10 without spin, by our plane-wave PAW DFT code. That relaxed the cell's atoms again at its volume, to 0.003 eV/Å, and found its force constants by perturbation theory, at 300 eV and Γ. They were interpolated to 4×4×4 wavevectors. The long-ranged forces of the Born charges are left out in this cell, where the filled and empty levels at that k-point, which may be a defect's, lie within 0.5 eV, and the levels there are smeared by 0.05 eV. A mode's diffusivity sums its couplings to the others by the heat flux, and we gave that sum's delta function a Gaussian's standard deviation of 0.25 meV, which is four spacings of the lower half of the modes. The modes have Bose–Einstein statistics, and the structure is frozen at every temperature. Anharmonicity, the long free paths of sound waves, any electrons' heat and a film's interfaces are left out.", "known_error": "It usually reads low, and it failed its check on changes. For about 35 chalcogenide glasses and films at room temperature, it gave a median of about 0.75 of the measured value, and 0.6 to 1.15 for eight in ten. Most bulk selenides read about 0.7, as did Ge₂Sb₂Te₅, the best-measured film, while one laboratory's films and two Te-rich glasses mostly read high. It followed the changes among bulk Ge–Ga–Se glasses, but among like tellurides it did worse than assuming none. Other temperatures are unchecked, and many such glasses soften or crystallise below 600 K.", "cautions": ["Some of these results are doubtful; see the notes after them."], "at_300_k_w_per_m_k": 0.152, "along_x_y_and_z_at_300_k_w_per_m_k": [0.144, 0.156, 0.157], "by_temperature_w_per_m_k": {"100 K": 0.143, "150 K": 0.148, "200 K": 0.151, "250 K": 0.152, "300 K": 0.152, "400 K": 0.153, "500 K": 0.153, "600 K": 0.153}, "notes_on_the_results": {"cautions": ["In this cell, some interpolated modes away from Γ are imaginary, and are left out."]}}, "notes_on_the_results": {"remarks": ["4 of the 6 melts showed Bragg peaks at first, and ended amorphous only when cooled again, faster."]}, "run_times": ["r²SCAN+rVV10 relaxation, perturbation theory and Allen–Feldman sums in our DFT code (103 atoms): 3,356 s on 16 vCPUs (AMD EPYC)."]}